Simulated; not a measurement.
{"formula": "Ba5As2OSe", "space_group": "Cmc2_1", "property": "relaxed structure and formation energy", "method": {"name": "r²SCAN+rVV10", "program": "dft", "known_error": "On compounds with a large volume per atom in our tests, it missed measured formation enthalpies by 0.06 eV per atom and volumes by 1.7% on average. Its competing phases and elements may have used one too. Put on one zero, their energies agreed within 0.13 meV per atom in nine of ten, but about one magnetic run in fifty ended in another state."}, "notes": ["A learned potential took the relaxation's first steps, and DFT finished it. No distortion of lower symmetry was looked for, except any that an order of spins or orbitals brings, so the crystal may be unstable against one.", "The hull is built from a list of measured and predicted phases of these elements, in the same method. Most of those were relaxed by a learned potential and then loosely by DFT, which in a few left the potential's cell as it was.", "A label such as Ba1 counts that element's sites, in the structure's order.", "Our list of phases has no other structure of this formula, so none was compared."], "caution": "Some of these results are doubtful; see the notes after them.", "values": {"formation_energy_eV_per_atom": -1.892, "energy_above_hull_meV_per_atom": 46, "cohesive_energy_eV_per_atom": 4.43, "band_gap_eV": 0.82, "gap_is_direct": true, "least_direct_gap_eV": 0.82, "density_g_per_cm3": 5.15, "volume_Å3_per_atom": 33.39, "magnetic_order": "none", "dimensions_of_bonding": 3, "is_polar": true, "nearest_neighbours_Å": {"Ba–O": 2.43, "Ba–Se": 3.2, "Ba–As": 3.31}, "neighbours": {"Ba1": "2 O at 2.54 Å (137° apart), 1 Se at 3.25 Å and 2 As at 3.47 and 3.58 Å [distorted BaO₂SeAs₂ square pyramid]", "Ba2": "2 Se at 3.29 Å and 3 As (1 at 3.33 and 2 at 3.35 Å) [BaSe₂As₃ square pyramid]", "Ba3": "1 O at 2.65 Å, 2 Se at 3.27 Å, 3 As (2 at 3.50 and 1 at 3.68 Å) and 1 Ba at 3.70 Å [BaOSe₂As₃ octahedron, angles 85 to 102°]", "Ba4": "1 Se at 3.20 Å, 4 As (2 at 3.31 and 2 at 3.53 Å) and 1 O at 3.43 Å [BaSeAs₄O octahedron, uneven bonds, angles 76 to 100°]", "Ba5": "1 O at 2.43 Å and 4 As at 3.48 Å", "As1": "8 Ba at 3.33 to 3.53 Å", "As2": "8 Ba at 3.31 to 3.68 Å", "O": "5 Ba (4 at 2.43 to 2.65 and 1 at 3.43 Å)", "Se": "6 Ba at 3.20 to 3.29 Å"}, "lowest_mixture_of_other_formulas": [{"formula": "Ba4As2O", "space_group": "I4mm", "share_of_atoms": 0.778, "formation_energy_eV_per_atom": -1.807, "structure_is_by_analogy": true}, {"formula": "BaSe", "space_group": "Fm-3m", "share_of_atoms": 0.222, "formation_energy_eV_per_atom": -2.395, "structure_is_from": "the Materials Project"}], "energy_above_that_mixture_meV_per_atom": 46}, "structure": {"cell": {"a": 4.717, "b": 18.728, "c": 13.606}, "sites": [["Ba", "4a", 0, 0.0092, 0], ["Ba", "4a", 0, 0.2831, 0.2987], ["Ba", "4a", 0, 0.3418, 0.6241], ["Ba", "4a", 0, 0.3506, 0.9826], ["Ba", "4a", 0, 0.4775, 0.2335], ["As", "4a", 0, 0.1052, 0.2993], ["As", "4a", 0, 0.1463, 0.6529], ["O", "4a", 0, 0.4767, 0.5663], ["Se", "4a", 0, 0.1806, 0.96]], "relaxed_in": "r²SCAN+rVV10", "before_relaxation": {"source": "a calculated one from the Alexandria database", "space_group": "Cmc2_1", "cell": {"a": 4.736, "b": 19.345, "c": 13.833}, "sites": [["Ba", "4a", 0, 0.0155, 0], ["Ba", "4a", 0, 0.2874, 0.309], ["Ba", "4a", 0, 0.3392, 0.6349], ["Ba", "4a", 0, 0.3498, 0.9925], ["Ba", "4a", 0, 0.4831, 0.2354], ["As", "4a", 0, 0.1096, 0.3118], ["As", "4a", 0, 0.138, 0.6666], ["O", "4a", 0, 0.4679, 0.5707], ["Se", "4a", 0, 0.1852, 0.9733]]}}, "notes_on_the_results": {"notes": ["Through its 2 to 4 As, 0 to 2 O and 0 to 2 Se, each Ba shares faces with 0 to 3 Ba, edges with 4 to 10 Ba, and corners with 10 to 14 Ba (Ba–As/O/Se–Ba 77 to 178°).", "The formation energy is relative to bcc Ba, grey As, O₂ molecules and trigonal Se.", "No moments survive from a start with parallel spins.", "The band gap is direct, at the zone-boundary point k = (0, 1, 0). Here k is in the reciprocal axes of the conventional cell.", "At its size, the gap in r²SCAN+rVV10 is typically 20 to 40% too narrow, by our tests, and can be under half the real one."]}, "run_times": {"relaxation_and_ground_state": ["The learned potential PET-MAD, first guess at the structure, which DFT may not use (18 atoms): 12 s on 4 vCPUs (Intel Xeon).", "r²SCAN+rVV10 single point (18 atoms, 20 k-points, spin-polarised): 63 s on 4 vCPUs (AMD EPYC).", "r²SCAN+rVV10 single point (18 atoms, 80 k-points): 22 s on 16 vCPUs (AMD EPYC).", "r²SCAN+rVV10 relaxation (18 atoms, 48 k-points, 7 steps): 35 s on 16 vCPUs (AMD EPYC).", "r²SCAN+rVV10 single point with band energies, 2 runs (18 atoms, 40 k-points): 22 s (bands at 18 k-points) and 38 s (bands at 66 k-points) on 16 vCPUs (AMD EPYC).", "Together these used 36 vCPU-minutes."]}}